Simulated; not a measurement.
{"formula": "Li4BeCl6", "space_group": "Cc", "property": "electric field gradients and quadrupole couplings", "method": {"name": "r²SCAN", "program": "dft", "known_error": "In our tests on 74 crystals, 83 quadrupole couplings of various elements lay typically 10% from the measured ones, and within 25% four times in five, though small ones can be far off."}, "notes": ["The gradients are for atoms at rest. Vzz is the tensor's principal value of largest size. A coupling is the size of eQVzz/h, for the isotope's tabulated quadrupole moment Q (Stone, IAEA, INDC(NDS)-0833, 2021). A site's number counts its element's sites in the structure's order.", "The remaining notes are on the crystal's structure and ground state.", "The gap of a halide in r²SCAN is typically 25 to 35% too narrow, by our tests."], "caution": "Some of these results are doubtful; see the notes after them.", "values": {"sites": {"Li1": {"Vzz_1e21_V_per_m2": 0.052, "asymmetry": 0.47, "isotope": "7Li", "quadrupole_coupling_size_MHz": 0.05, "highest_NQR_line_MHz": 0.026}, "Li2": {"Vzz_1e21_V_per_m2": 0.061, "asymmetry": 0.23, "isotope": "7Li", "quadrupole_coupling_size_MHz": 0.059, "highest_NQR_line_MHz": 0.03}, "Li3": {"Vzz_1e21_V_per_m2": -0.053, "asymmetry": 0.94, "isotope": "7Li", "quadrupole_coupling_size_MHz": 0.051, "highest_NQR_line_MHz": 0.029}, "Li4": {"Vzz_1e21_V_per_m2": 0.06, "asymmetry": 0.68, "isotope": "7Li", "quadrupole_coupling_size_MHz": 0.058, "highest_NQR_line_MHz": 0.031}, "Be": {"Vzz_1e21_V_per_m2": 0.038, "asymmetry": 0.38, "isotope": "9Be", "quadrupole_coupling_size_MHz": 0.048, "highest_NQR_line_MHz": 0.025}, "Cl1": {"Vzz_1e21_V_per_m2": 6.49, "asymmetry": 0.49, "Vzz_axis": "towards a neighbouring Be", "isotope": "35Cl", "quadrupole_coupling_size_MHz": 12.8, "highest_NQR_line_MHz": 6.67}, "Cl2": {"Vzz_1e21_V_per_m2": 6.71, "asymmetry": 0.5, "Vzz_axis": "towards a neighbouring Be", "isotope": "35Cl", "quadrupole_coupling_size_MHz": 13.3, "highest_NQR_line_MHz": 6.9}, "Cl3": {"Vzz_1e21_V_per_m2": 6.56, "asymmetry": 0.53, "Vzz_axis": "towards a neighbouring Be", "isotope": "35Cl", "quadrupole_coupling_size_MHz": 13.0, "highest_NQR_line_MHz": 6.78}, "Cl4": {"Vzz_1e21_V_per_m2": 1.55, "asymmetry": 0.36, "Vzz_axis": "at 46° to its shortest bond (to Li)", "isotope": "35Cl", "quadrupole_coupling_size_MHz": 3.05, "highest_NQR_line_MHz": 1.56}, "Cl5": {"Vzz_1e21_V_per_m2": 6.79, "asymmetry": 0.61, "Vzz_axis": "towards a neighbouring Be", "isotope": "35Cl", "quadrupole_coupling_size_MHz": 13.4, "highest_NQR_line_MHz": 7.11}, "Cl6": {"Vzz_1e21_V_per_m2": 1.87, "asymmetry": 0.45, "Vzz_axis": "at 70° to its shortest bond (to Li)", "isotope": "35Cl", "quadrupole_coupling_size_MHz": 3.7, "highest_NQR_line_MHz": 1.91}}}, "structure": {"cell": {"a": 11.835, "b": 6.79, "c": 11.845, "beta": 110.3}, "sites": [["Li", "4a", 0, 0.075, 0], ["Li", "4a", 0.1399, 0.2842, 0.3445], ["Li", "4a", 0.3275, 0.3906, 0.6922], ["Li", "4a", 0.3494, 0.1067, 0.0019], ["Be", "4a", 0.0769, 0.2306, 0.7564], ["Cl", "4a", 0.1312, 0.4735, 0.6907], ["Cl", "4a", 0.1388, 0.015, 0.2026], ["Cl", "4a", 0.1438, 0.2463, 0.9374], ["Cl", "4a", 0.3284, 0.245, 0.5082], ["Cl", "4a", 0.3957, 0.2717, 0.1945], ["Cl", "4a", 0.4546, 0.2743, 0.8858]], "relaxed_in": "r²SCAN", "starting_structure": "a calculated one from the Alexandria database"}, "ground_state": {"method": "r²SCAN", "program": "dft", "energy_above_hull_meV_per_atom": 12, "magnetic_order": "none"}, "notes_on_the_results": {"notes": ["By Löwdin's projections, Cl2's p orbital along the axis of Vzz holds 1.73 electrons, and the two across it 1.90 each on average; Cl3's p orbital along the axis of Vzz holds 1.73 electrons, and the two across it 1.91 each on average; Cl5's p orbital along the axis of Vzz holds 1.73 electrons, and the two across it 1.91 each on average. These counts move charge from anions to cations, so they compare only between sites with like neighbours, and to about 0.03 electron. In our tests an imbalance of under 0.2 electron followed the gradient poorly.", "Where the asymmetry is near 1, Vzz's sign and axis say little."]}, "run_times": {"this_property": ["r²SCAN single point with electric field gradients (22 atoms, 98 k-points): 14 s on 16 vCPUs (AMD EPYC).", "r²SCAN single point (22 atoms, 98 k-points): 21 s on 16 vCPUs (AMD EPYC).", "Together these used 9.3 vCPU-minutes."]}}